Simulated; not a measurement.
{"property": "structure and energy of a dislocation's core", "host": "Pt", "host_structure": "fcc", "dislocation": "1/2⟨110⟩ 60° dislocation", "burgers_vector": "1/2⟨110⟩, 2.77 Å long", "line": "⟨110⟩", "glide_plane": "{111}", "series": "The 1/2⟨110⟩ 60° dislocation by host and by form, and the dislocations of Pt.", "cell": "A periodic cell of 210 atoms, 2.8 Å long along the line, has two straight dislocations of opposite sign. Each lies 22 Å from the nearest other, and the cell was strained to cancel its mean normal stresses across the line, which leaves shear stresses of up to 1.0 GPa. Like dislocations repeat every 42 Å on a glide plane, which makes a split or spread core narrower than a lone one.", "method": "Plane-wave PAW DFT, at 0 K, with no vibrations or spin–orbit coupling. Every run has a cutoff of 330 eV (the middle of its fade, and below the program's default for many elements), with the DFT code's larger frozen core for Pt, and Gaussian smearing of 0.25 eV. PBEsol relaxed the structures, at its own lattice. The values in r²SCAN and RPBE are single points on those, scaled to each one's own volume. Each supercell's energy follows the DFT code's search for lower electronic states, magnetic ones included. Forces are under 0.005 eV/Å on a 1×1×6 k-mesh that is shifted by a quarter step. The final energies are on nine shifted meshes, of 1×1×14 in PBEsol, r²SCAN and RPBE. Their mean stands for one with 3×3 points across the line, and twice as many along it as each has.", "search": "Classical potentials, fitted to other crystals of this sort or to this one, relaxed 60 starts from elasticity, some after heating. DFT relaxed 2 of their lowest results. Only neutral cells of this period were tried.", "definition": "Energies are for each Å of one dislocation, as the mean of the two. The excess is over the same atoms in the perfect crystal, and depends on this cell. The core's energy is that less the array's anisotropic elastic energy, for unsplit dislocations with a core radius of b. So it includes the splitting, whose width this cell sets. The excess volume is the cell's over the crystal's for the same atoms, at the crystal's length along the line. It includes the change that would cancel the final meshes' mean normal stresses across the line, by linear elasticity.", "known_errors": "Three cores were compared with electron micrographs, within a check that failed on semiconductors. r²SCAN makes Al's Lomer core compact, as seen. In PBEsol, Ti's prismatic edge is 7% too narrow, and the partials of Al's 60° dislocation are 24% too far apart (18–36% by other fits, with 30% allowed). Energies, bond lengths and all other cores, including every bcc one, are unchecked. In 8 split or spread cores, a cell with about a third fewer atoms raised the core's energy by 0.02 eV/Å (13%) on average, so a lone dislocation's is probably much lower, as the cell squeezes the splitting. Those tests of size had coarser k-meshes. The structure and its widths are from the relaxation's coarse mesh. In 58 tests of r²SCAN, PBEsol and RPBE on small cells, these settings gave forces within 0.5% of those at 600 eV with the default cores.", "excess_energy_eV_per_ang": {"PBEsol": 0.805, "r²SCAN": 0.687, "RPBE": 0.646}, "agreement": "They span 0.159 eV/Å, or 22% of their mean size.", "in_PBEsol": {"core_energy_eV_per_ang": 0.112, "elastic_energy_eV_per_ang": 0.693, "prefactor_K_eV_per_ang": 0.404, "excess_volume_ang3_per_ang": 2.9, "crystal": {"lattice_ang": {"a": 3.92}, "stiffness_GPa": {"C11": 358, "C12": 249, "C44": 88}}}, "structure_in_PBEsol": {"about": "z is along the line, and y normal to {111}. The atoms nearest to a core are given as element, x, y and z in Å from its middle, and Löwdin charge in e (less the cell's mean).", "cell_ang": [[42.28, 0.0, -0.69], [1.19, 27.11, 0.68], [0.0, 0.0, 2.77]], "one of the two cores": {"atoms_unlike_the_crystal's_by_common_neighbour_analysis_in_2.77_ang_of_line": {"hcp": 4, "other": 3}, "least_and_greatest_Voronoi_volume_percent_over_the_crystal's": [-1.8, 7.8], "x_ang_at_which_the_edge_component's_slip_reaches_10_25_50_75_and_90_percent": [-10.0, -5.1, -1.0, 2.6, 7.1], "atoms": ["Pt 0.26 -0.36 2.76 -0.01", "Pt -2.00 -0.41 1.43 0.00", "Pt 2.52 -0.36 1.27 0.00", "Pt -4.26 -0.38 0.09 0.00", "Pt 4.84 -0.27 2.52 -0.01", "Pt -6.56 -0.29 1.52 0.00", "Pt 7.19 -0.16 1.03 0.00", "Pt 0.95 1.95 1.56 -0.01", "Pt -1.73 1.92 0.08 -0.02", "Pt 3.64 1.98 0.76 0.00", "Pt -8.88 -0.18 0.17 0.00", "Pt -4.37 1.94 1.52 -0.01", "Pt 9.57 -0.05 2.35 0.00", "Pt 6.15 2.06 2.27 0.00", "Pt -6.90 2.02 0.18 0.00", "Pt 1.05 -2.70 1.30 0.00", "Pt -1.28 -2.73 2.74 0.00", "Pt 3.40 -2.64 2.62 0.00", "Pt -11.23 -0.06 1.59 0.00", "Pt -3.61 -2.71 1.40 -0.01", "Pt 5.74 -2.53 1.15 0.00", "Pt 11.95 0.05 0.91 0.00", "Pt -5.94 -2.64 0.06 0.00", "Pt 8.60 2.16 0.88 0.00", "Pt 8.09 -2.41 2.46 0.00", "Pt -9.39 2.12 1.61 0.00", "Pt -8.26 -2.53 1.49 0.00", "Pt -13.60 0.04 0.22 0.00", "Pt 10.44 -2.30 1.00 0.00", "Pt 11.04 2.27 2.23 0.00", "Pt -10.59 -2.40 0.13 0.00", "Pt 14.34 0.15 2.25 0.00", "Pt -11.84 2.23 0.26 0.00", "Pt 12.80 -2.19 2.33 0.00", "Pt -12.93 -2.28 1.54 0.00", "Pt -15.99 0.14 1.60 0.00", "Pt -0.04 4.09 0.27 0.01", "Pt 13.46 2.37 0.82 0.00", "Pt 2.57 4.10 2.03 0.01", "Pt -2.59 4.10 1.54 0.00"]}}, "run_times": ["PBEsol relaxations of a clean dipole's atoms and cell, in the DFT code, 2 runs (210 atoms): 1,650 to 1,770 s each on 16 vCPUs (AMD EPYC).", "PBEsol single point of a clean dipole, with a search for lower electronic states, in the DFT code, 9 runs (210 atoms): 42 to 48 s each on one H100.", "r²SCAN single point of a clean dipole, with a search for lower electronic states, in the DFT code, 9 runs (210 atoms): 76 to 96 s each on one H100.", "RPBE single point of a clean dipole, with a search for lower electronic states, in the DFT code, 9 runs (210 atoms): 44 to 52 s each on one H100."]}